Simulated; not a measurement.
{"formula": "RbSH", "space_group": "P2_1/m", "property": "electronic permittivity and Born charges", "method": {"name": "HSE06 perturbation theory, with the ions held, on the structure from r²SCAN+rVV10", "program": "dft", "known_error": "In our tests of HSE06 on 19 crystals without moments, the electronic permittivity was typically 2% from the measured one, and at worst 35% too low."}, "notes": ["The indices and the reflectance, at normal incidence, hold well below the gap and above the vibrations, and the polarisability is by Clausius and Mossotti's relation. A single permittivity is a mean over directions, and the single index and the reflectance follow from the mean electronic permittivity. The principal indices are listed lowest first, and the birefringence is their spread.", "Tensors have x along a and y in the plane of a and b, and a Born tensor is that of the atom at its site's listed position, with a row for each direction of the field.", "The structure's stability wasn't tested in HSE06.", "The remaining notes are on the crystal's structure and ground state.", "A real form can lie above another if it is made at high pressure or temperature. DFT can also misrank two forms, as r²SCAN puts rutile above anatase, and hcp Co above bcc.", "The gap in r²SCAN+rVV10 is typically 20 to 30% too narrow, by our tests."], "structure": {"cell": {"a": 4.498, "b": 5.12, "c": 6.825, "beta": 102.24}, "sites": [["Rb", "2e", 0.2329, 0.25, 0.2619], ["H", "2e", 0.5278, 0.25, 0.8985], ["S", "2e", 0.2644, 0.25, 0.761]], "relaxed_in": "r²SCAN+rVV10", "starting_structure": "a calculated one from the Materials Project"}, "values": {"electronic_permittivity": 2.66, "refractive_index": 1.63, "principal_refractive_indices": [1.588, 1.651, 1.655], "birefringence": 0.068, "reflectance_below_the_gap": 0.058, "electronic_polarisability_Å3_per_formula_unit": 6.54, "electronic_permittivity_tensor": [[2.61, 0, -0.1], [0, 2.74, 0], [-0.1, 0, 2.63]], "born_charges_e": [{"site": "Rb", "mean": 1.14, "tensor": [[1.13, 0, -0.03], [0, 1.16, 0], [-0.03, 0, 1.14]]}, {"site": "H", "mean": 0.02, "tensor": [[-0.04, 0, -0.1], [0, 0.11, 0], [-0.09, 0, -0.01]]}, {"site": "S", "mean": -1.16, "tensor": [[-1.09, 0, 0.13], [0, -1.27, 0], [0.12, 0, -1.13]]}]}, "ground_state": {"method": "r²SCAN+rVV10", "program": "dft", "energy_above_hull_meV_per_atom": 13, "magnetic_order": "none"}, "notes_on_the_results": {"notes": ["The remaining notes are on the crystal's structure and ground state.", "The crystal lies 13 meV per atom above another structure of this formula, one built by analogy with a form of CsHS, in space group I4/m."]}, "run_times": {"this_property": ["HSE06 single point (6 atoms, 24 k-points): 6 s on 16 vCPUs (AMD EPYC).", "HSE06 DFPT permittivity and Born charges with their ground state (6 atoms, 24 k-points, 64-point k-mesh for the field's response in a reduced basis, 384-point k-mesh for the sum of the electric susceptibility, 18-point k-mesh for the exact exchange in that response): 12 min on 16 vCPUs (AMD EPYC).", "Together these used 3.2 vCPU-hours."]}}